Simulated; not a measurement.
{"formula": "InP", "space_group": "F-43m", "property": "point defect", "of": {"defect": "interstitial Cr"}, "method": {"name": "DD-RSH-CAM supercell at one k-point, with the atoms relaxed from where r²SCAN+rVV10 left them after a search in PBEsol, and corrected for its size, with r²SCAN+rVV10's changes of energy in a larger supercell of 128 atoms", "program": "Our DFT code for the hybrid's energies, with VASP 6.6.1 for the search and the defect's orbitals, our DFT code for the band gap and the permittivities, and pydefect 0.10.1 for the correction", "known_error": "Only four levels of V to Ni in semiconductors were checked, which were 0.5 eV from measured ones on average and up to 1.2; those tests had no larger supercell and no relaxation in the hybrid. This method failed a later check on impurities of many sorts, though it would have passed without the cases in Ge. It missed 6 of 24 measured levels, and we allowed at most a fifth. With each missed one put at a band edge, it was off by 19% of the gap on average, and a guess of mid-gap by 28%. That leaves out 82 more, which it hadn't settled or hadn't been run for. Of the 17 in hosts other than Ge it missed 3, and was off by 14%, against that guess's 25%. Those checks against measurement, and any on this hybrid's levels in the notes, took its energies from VASP, and weren't repeated with our DFT code's, which are used here."}, "notes": ["Charges from +4 to −2 were calculated, in a supercell of 54 atoms whose images lie 12.5 Å apart. There, at one mean-value k-point, away from Γ, VASP relaxed 39 defect structures with PBEsol, and then, with r²SCAN+rVV10, the best at each charge that the defect held. A relaxation stops, often at its first step in the second functional, once it is predicted to gain under 4 meV more in the first or 8 meV in the second, and that gain is counted. One that runs out of steps may have up to 50 meV left. The size correction (after Kumagai and Oba) uses a static permittivity of 12.5.", "Where Cr has a partly filled d or f shell, its levels are less sure, since its starting structures and spins come from semilocal functionals, and a hybrid too can misplace such a shell.", "Only its likeliest places were calculated, so a lower one may have been missed. Only the nearest neighbours are listed, so longer bonds may be left out."], "caution": "Some of these results are doubtful; see the notes after them.", "structure": {"cell": {"a": 5.886}, "sites": [["In", "4a", 0, 0, 0], ["P", "4c", 0.25, 0.25, 0.25]], "relaxed_in": "r²SCAN+rVV10", "starting_structure": "a measured one from the Crystallography Open Database"}, "values": {"host_band_gap_eV": 1.46, "stable_charges": [2, 1, 0], "further_charges_may_be_stable": true, "transition_levels": [{"charges": "+2/+1", "above_valence_band_eV": 0.35, "below_conduction_band_eV": 1.11}, {"charges": "+1/0", "above_valence_band_eV": null, "below_conduction_band_eV": null}], "capture_of_a_carrier": {"charge_before": 2, "captures": "electron", "zero_phonon_line_eV": 1.11, "relaxation_energy_eV": 0.2, "mean_phonon_energy_meV": 32, "huang_rhys_factor": null, "classical_barrier_to_nonradiative_capture_eV": null, "emission_peak_if_radiative_eV": 0.91, "emission_width_at_300_K_eV": 0.26}}, "ground_state": {"method": "r²SCAN+rVV10", "program": "our DFT code", "energy_above_hull_meV_per_atom": 0, "magnetic_order": "none"}, "notes_on_the_results": {"notes": ["VASP then relaxed the perfect cell and six of the defect's structures in DD-RSH-CAM, on the same lattice but without dispersion forces. The perfect cell's atoms hardly moved. The valence-band top is the perfect cell's highest level, moved by r²SCAN's step from its k-point to the true top, and the gap of 1.5 eV is DD-RSH-CAM's by our DFT code. DD-RSH-CAM's share of exact exchange falls from 100% at short range to 10% at long range, which is the inverse of the crystal's electronic permittivity, and is half way between at 0.4 Å. Our DFT code then relaxed each of VASP's DD-RSH-CAM supercells further, with its own PAW files, starting from VASP's spins, and sought no other spin. The hybrid's structures, energies and forces, the potentials for its size corrections and the perfect cell's moves, gain and levels are all our DFT code's. VASP's runs give only the shapes and heights of the defect's orbitals, which decide whether a state counts, and the atoms' shares of the spin.", "With r²SCAN+rVV10, VASP also relaxed the states that are stable or nearly so in a larger supercell, of 128 atoms whose images lie 16.6 Å apart, and corrected them likewise. That changed their energies by −0.05 eV at +3, +0.05 eV at +2 and 0.00 eV at +1. DD-RSH-CAM wasn't run in that cell, and its energies at those charges are given the same changes.", "As the Fermi level rises through the gap, the defect's charge goes from +2 to +1, then 0. (+2/+1) lies 0.35 eV above the valence-band top and 1.11 eV below the conduction-band bottom. (+1/0) isn't settled: at a charge of 0, a further electron may well be held like the one before it, but this method can't show by how much. It isn't known whether the defect can turn negative.", "Counting from the valence-band top, the study from r²SCAN+rVV10's energies, in HSE06's gap of 1.4 eV, has (+2/+1) at 0.23 eV; (+1/0) not settled. That puts (+2/+1) 1.18 eV below HSE06's conduction-band bottom.", "At a charge of +2, with four unpaired electrons and 98% of the atoms' spin on one Cr, it has 4 P at 2.48 to 2.56 Å. At a charge of +1, with five unpaired electrons and 97% of the atoms' spin on one Cr, it has 4 P at 2.56 Å and 6 In at 3.02 to 3.06 Å.", "In DD-RSH-CAM some of the charge is in a band at a charge of +3, 0, −1 and −2, so those are left out.", "At a charge of +2 the defect can capture an electron from the conduction-band bottom, which frees 1.11 eV. The atoms then move, by 1.7 amu^½ Å in mass-weighted distance, and give 0.20 eV to phonons, so the emission peaks at 0.91 eV. Of that relaxation, 0.04 eV is the correction for the cell's size, mostly for the ions' polarisation beyond it. The motion and its forces are only those within the cell. By the forces that set off that motion, the phonons' mean energy is 32 meV. That makes the band 0.19 eV wide at half its height in the cold, and 0.26 eV at 300 K. The classical barrier to capture and the Huang–Rhys factor are too sensitive to the small forces that were left on the initial structure to be given. Any error in DD-RSH-CAM's gap passes into these energies. Stiff modes rule the phonons' mean energy, so a Huang–Rhys factor made from it would be a lower bound. This isn't the light of a transition within Cr's own d or f shells, which wasn't calculated. This hybrid's light wasn't checked against measurement.", "These further numbers aren't settled. A state at a charge of 0 isn't counted, since some of the charge is in a band. If it is counted, then by DD-RSH-CAM's own states, at +3, +2, +1, 0, −1 and −2, (+1/0) lies 0.91 eV inside the conduction band. The energy of so spread an electron depends on the cell. At its one k-point, the perfect crystal's lowest empty level lies 1.26 eV above the conduction-band bottom, and the electron gains up to 0.17 eV by exchange with itself.", "The remaining notes are on the crystal's structure and ground state.", "At its size, the gap in r²SCAN+rVV10 is typically 20 to 40% too narrow, by our tests, and can be under half the real one."]}, "run_times": {"this_property": ["Our DFT code, r²SCAN DFPT permittivity and Born charges with their ground state (2 atoms, 432 k-points, 2,000-point k-mesh for the density and further k-points of its own for the field's response): 9 s on 4 vCPUs (Intel Xeon).", "Our DFT code, RPA@r²SCAN dielectric matrix at one q-point with its ground state (2 atoms, 2×2×2 k-mesh, 458 empty bands, 150 eV screening cutoff): 2 s on 4 vCPUs (AMD EPYC).", "Our DFT code, DD-RSH-CAM single point (2 atoms, 7×7×7 k-mesh): 8 s on 16 vCPUs (AMD EPYC).", "Our DFT code, DD-RSH-CAM's screened stand-in single point with band energies (2 atoms, 7×7×7 k-mesh, bands at 2 k-points): 17 s on 16 vCPUs (AMD EPYC).", "Our DFT code, r²SCAN single point, 2 runs (2 atoms): 2 s (6×6×6 k-mesh) and 3 s (9×9×9 k-mesh) on 4 vCPUs (Intel Xeon).", "Our DFT code, r²SCAN single point with band energies, 3 runs (2 atoms): from 4 s (7×7×7 k-mesh, bands at 4 k-points) to 7 s (6×6×6 k-mesh, bands at 45 k-points) on 4 vCPUs, summing to 17 s.", "Our DFT code, HSE06 single point with band energies (2 atoms, 7×7×7 k-mesh, bands at 2 k-points): 11 s on 16 vCPUs (AMD EPYC).", "Our DFT code, r²SCAN DFPT Γ-point phonons, permittivity and Born charges with their ground state (2 atoms, 432 k-points, 2,000-point k-mesh for the density and further k-points of its own for the field's response): 14 s on 4 vCPUs (AMD EPYC).", "pydefect, finite-size charge corrections, 55 runs: 1 to 4 s each on 4 vCPUs, summing to 2.1 min.", "Our DFT code, DD-RSH-CAM single point of a supercell, 2 runs (1 k-point): 5.9 min (54 atoms) and 9.6 min (55 atoms, spin-polarised) on 4 vCPUs (Intel Xeon).", "Our DFT code, DD-RSH-CAM further relaxation of a supercell's atoms, 7 runs (1 k-point): from 5.9 min (54 atoms, 1 step) to 85 min (55 atoms, spin-polarised, 2 steps) on 4 vCPUs (Intel Xeon), summing to 3.9 h.", "Its runs, timed or not, include those on the perfect crystal, and the semilocal search for the defect's structures."]}}